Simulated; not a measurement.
{"formula": "CaAg2HgBr6", "space_group": "R3", "property": "refractive index and optical absorption", "method": {"name": "r²SCAN+rVV10 by independent particles, moved to HSE06's gap, without excitons, local fields, phonons or spin–orbit coupling", "program": "dft", "known_error": "In our tests on 54 crystals with direct gaps over 1.2 eV, it missed the refractive index measured below the gap by 3% on average, while Abbe numbers were about a quarter too high, and absorption near the edge was often only half the measured."}, "notes": ["If p, d or f levels of Hg form a band edge, spin–orbit coupling mixes them, which can brighten a weak or forbidden transition, though not one that parity forbids.", "The onsets share the error of HSE06's gap. In our tests on 80 compounds of Cu or Ag, HSE06 missed the measured gap by 0.35 eV on average, and was usually too narrow.", "The remaining notes are on the crystal's structure and ground state.", "r²SCAN+rVV10 puts Cu's and Ag's filled d levels too high, so such a compound's gap is typically 1 to 2 eV too narrow, and can close."], "structure": {"cell": {"a": 7.112, "c": 19.467}, "sites": [["Ag", "3a", 0, 0, 0], ["Ag", "3a", 0, 0, 0.4985], ["Ca", "3a", 0, 0, 0.6895], ["Hg", "3a", 0, 0, 0.1928], ["Br", "9b", 0.0017, 0.6891, 0.0976], ["Br", "9b", 0.0136, 0.3469, 0.2616]], "relaxed_in": "r²SCAN+rVV10", "starting_structure": "a calculated one from the Alexandria database"}, "values": {"refractive_index_at_long_wavelengths": 2.09, "electronic_permittivity": 4.35, "refractive_index_at_589_nm": 2.21, "refractive_index_at_589_nm_by_polarisation": {"across c": 2.21, "along c": 2.2}, "birefringence_at_long_wavelengths": 0.009, "birefringence_at_589_nm": 0.011, "abbe_number": null, "onset_of_direct_absorption_at_1_per_μm_eV": 2.63, "onset_above_band_gap_eV": 0.46, "onset_of_direct_absorption_at_10_per_μm_eV": 3.37, "direct_absorption_at_589_nm_per_μm": 0, "efficiency_of_an_ideal_solar_cell_0.5_μm_thick_by_direct_absorption_percent": 11.1}, "ground_state": {"method": "r²SCAN+rVV10", "program": "dft", "energy_above_hull_meV_per_atom": 40, "magnetic_order": "none"}, "notes_on_the_results": {"notes": ["Every transition is moved up by 0.82 eV, which makes the least direct gap 2.17 eV, as in HSE06. That is also its band gap.", "The transition across r²SCAN+rVV10's least direct gap, at Γ, is weak: its Kane energy 2|p|²/m is 0.09 eV, as a mean over polarisations (0.14 across c and 0.00 along c). That is summed over the 2 transitions within about 0.03 eV of the lowest. The first transition at that point whose mean Kane energy is 1 eV or more lies 1.32 eV higher.", "Direct absorption that is under 1 per μm, but can still matter in a thick piece, begins at the least direct gap of 2.17 eV.", "The polarisations' onsets lie close together: their spread, from where one reaches 1 per μm to where all do, is 0.04 eV.", "Up to 9 eV, the mean ε₂, smoothed by 0.1 eV, has peaks of 2.3 at 4.2 eV, 4.2 at 6.0 eV, 4.8 at 7.2 eV and 4.6 at 7.9 eV.", "The mean index rises by 0.1516 from 656 to 486 nm, for an Abbe number of 8.0, which doesn't count, since the crystal absorbs at or near those wavelengths.", "Sunlight (AM1.5G) offers 11.1 mA/cm² above the band gap of 2.17 eV, of which a film 500 nm thick on a mirror, with no reflection at its front, absorbs 6.5. With only the radiative loss of a perfect absorber with that gap, a film's efficiency would be 11.1%."]}, "run_times": {"this_property": ["HSE06 single point (10 atoms, 4×4×4 k-mesh): 35 s on 16 vCPUs (Intel Xeon).", "r²SCAN+rVV10 single point with independent-particle optics (10 atoms, 4×4×4 k-mesh, 111 bands, k·p interpolation between the k-points): 77 s on 4 vCPUs (Intel Xeon).", "r²SCAN+rVV10 single point with independent-particle optics (10 atoms, 4×4×4 k-mesh, 1 k-point for the optics, 22 empty bands): 69 s on 4 vCPUs (Intel Xeon).", "Together these used 19 vCPU-minutes."]}}